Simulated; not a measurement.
{"formula": "K2Mo2O7", "space_group": "P-1", "property": "the electronic and static permittivities, Born charges and optical vibrations at Γ", "method": {"name": "the dielectric response, starting from the crystal as relaxed in RPBE", "program": "our DFT code", "run_in": "RPBE", "as_run": ["Our DFT code calculated the response to a field and the vibrations at Γ by perturbation theory in RPBE, for the relaxed crystal."], "by_quantity": ["birefringence: RPBE, of the electrons alone, at long wavelengths; in size", "refractive index: RPBE, of the electrons alone, at long wavelengths"], "in_general": "Perturbation theory gives the electronic permittivity and, except in most magnets, the Born charges. Where it can't take the ground state's functional, another stands in. Harmonic vibrations give the ions' part. Against measurements, r²SCAN's electronic permittivity was typically 5% off (HSE06's 2%), at worst 31% high or 66% low, and the top frequency 3%. Across 120 crystals, r²SCAN's static permittivity was typically 4% off below 20, and 21% above. Our DFT code gives the electrons' response and force constants. A repeat uses VASP. Our own scripts take slopes where runs give only forces or Berry phases, impose symmetry and sum rules, find the modes, and apply Gonze and Lee's formulas."}, "notes": ["Our DFT code calculated the response to a field and the vibrations at Γ by perturbation theory in RPBE, for the relaxed crystal."], "values": {"electronic_permittivity": 2.83, "static_permittivity": 11.0, "refractive_index": 1.682, "birefringence": 0.214, "lowest_optical_vibration_at_Γ_in_cm⁻¹": 45, "highest_vibration_at_Γ_without_the_longitudinal_shift_in_cm⁻¹": 903, "highest_vibration_at_Γ_with_the_longitudinal_shift_in_cm⁻¹": 912}, "structure": {"cell": {"a": 7.518, "b": 7.68, "c": 7.951, "alpha": 75.96, "beta": 72.13, "gamma": 87.46}, "sites": [["K", "2i", 0.1596, 0.2965, 0.3523], ["K", "2i", 0.2858, 0.8453, 0.0152], ["Mo", "2i", 0.2667, 0.3908, 0.7842], ["Mo", "2i", 0.3474, 0.8421, 0.5249], ["O", "2i", -0.0238, 0.6067, 0.1787], ["O", "2i", 0.1502, 0.9224, 0.6639], ["O", "2i", 0.2506, 0.7246, 0.4091], ["O", "2i", 0.3177, 0.255, 0.9762], ["O", "2i", 0.3601, 0.6226, 0.7387], ["O", "2i", 0.3689, 0.2961, 0.5945], ["O", "2i", 0.4548, 0.0436, 0.3525]], "relaxed_in": "RPBE", "starting_structure": "a measured one from the Crystallography Open Database"}, "notes_on_the_results": {"notes": ["Electronic permittivity ε∞, with the ions held: principal values of 2.49, 2.78 and 3.21, with a mean of 2.83. Well below the gap and above the vibrations, the mean gives a refractive index of 1.682, and the birefringence is 0.214.", "Born charges in e, as means over directions, with their range over an element's sites: K +1.28 to +1.34, Mo +3.52 to +4.53, O −1.97 to −1.29.", "Static permittivity, with the ions free and the cell held: principal values of 7.41, 9.59 and 16.1, with a mean of 11.0. Of the 8.20 that the ions add to the mean, 2.37 comes from the vibration at 71 cm⁻¹ (kinetic energy 65% K, 24% O and 10% Mo) and 1.01 from that at 74 cm⁻¹ (75% K, 14% Mo and 11% O). The lowest vibration that adds 0.1 or more is at 55 cm⁻¹ (71% K and 19% Mo), and adds 0.54. The polar vibrations' mean frequency, weighted by what each adds and taken over inverse squares, is 84 cm⁻¹.", "Optical vibrations at Γ, without the longitudinal shift, run from 45 to 903 cm⁻¹, and number 63. The lowest one's kinetic energy is 37% Mo, 34% K and 29% O, and the highest one's 89% O and 11% Mo. With the field that a long polar wave brings, the highest frequency in any direction is 912 cm⁻¹."]}, "run_times": {"this_calculation": ["Our DFT code, RPBE DFPT Γ-point phonons, permittivity and Born charges with their ground state (22 atoms, 3×3×3 k-mesh, further k-points of its own for the field's response): 47 s on 16 vCPUs (Intel Xeon)."]}}